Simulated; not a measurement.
{"formula": "Ba3CeVS6", "space_group": "R-3c", "property": "orbital make-up of the electronic states", "method": {"name": "r²SCAN+rVV10, with Löwdin's projections of the states", "program": "our DFT code", "known_error": "In our tests on 61 crystals, our DFT code and VASP agreed within 0.05 eV on a centre and 1 point on a share nine times in ten, but another choice of orbitals often changes a share by 10 to 60% of itself, and typically moves a centre by 0.1 eV, or by 0.3 for an early metal's d and 0.7 for a metal's p."}, "notes": ["Our DFT code projects the states on free atoms' orbitals, made orthogonal by Löwdin's method, and our own script averages over energy, so counts and shares are approximate.", "A shell's centre is the mean energy of the middle 80% of its filled states, over all its element's atoms, and its marks are the means around their 10% and 90% points. Its count includes its share of the bonds, so a formally empty shell has one too.", "Energies are from the valence-band top, and states are counted down to −12 eV, or −17 for Ba 5p, Ce 5d, V 3d and S 3p. A shell may have gaps between its marks, so its centre is a mean and needn't be a level. Weight in a distant band can pull a mark far out, and the centre too.", "The shares of the highest filled and the lowest empty state are means over any states that are degenerate with them. Those within 0.3 eV can differ, since a flatter band nearby can outweigh that state.", "The rest of the states lies in shells that aren't named, such as most elements' outer s, or in no orbital, as between the atoms. Most metals' empty p shells aren't projected on, so their neighbours' counts and shares take in part of that weight.", "The empty d shell of Ba is projected on for the shares, and not for the counts.", "The d shells of Ba and Ce are wide enough to take in part of the neighbours' states, so their weight in the filled states can be too high.", "These states are calculated without spin–orbit coupling, which would split Ba 5p and Ce 4f.", "The remaining notes are on the crystal's structure and ground state.", "r²SCAN leaves the 4f electron of trivalent Ce at the Fermi level, which can make an insulator a metal. A partly filled 4f shell has several states in r²SCAN, and a calculation can end in one that is up to 0.1 eV per atom above the lowest.", "Beside the open 4f shell of trivalent Ce, Eu or Yb, the gap in r²SCAN+rVV10 usually opens at the 4f levels, and was 4 to 8 times too narrow in our tests on five oxides.", "r²SCAN+rVV10 can choose the wrong magnetic order, or give one to a crystal that really has none."], "caution": "The crystal's structure or ground state is in some doubt; see the notes after the results.", "structure": {"cell": {"a": 12.006, "c": 13.65}, "sites": [["Ba", "18e", 0.3767, 0, 0.25], ["Ce", "6a", 0, 0, 0.25], ["V", "6b", 0, 0, 0], ["S", "36f", 0.0244, 0.1785, 0.3879]], "relaxed_in": "r²SCAN+rVV10", "starting_structure": "a guess, made by putting other elements into another crystal's structure, and relaxing or resizing it with learned potentials"}, "values": {"filled_shells": {"Ba 5p": {"electrons_per_atom": 6.0, "centre_eV": -12.94, "lower_mark_eV": -13.7, "upper_mark_eV": -11.8}, "Ce 5d": {"electrons_per_atom": 2.2, "centre_eV": null, "lower_mark_eV": null, "upper_mark_eV": -1.9}, "Ce 4f": {"electrons_per_atom": 1.0, "centre_eV": -1.27, "lower_mark_eV": -2.9, "upper_mark_eV": -0.3}, "V 3d": {"electrons_per_atom": 3.7, "centre_eV": -1.4, "lower_mark_eV": -4.2, "upper_mark_eV": -0.1}, "S 3p": {"electrons_per_atom": 5.0, "centre_eV": -2.75, "lower_mark_eV": -4.0, "upper_mark_eV": -1.6}}, "shares_within_0.3_eV_of_the_valence_band_top_percent": {"V 3d": 75, "S 3p": 14, "Ce 4f": 4, "Ba 5d": 3, "Ce 5d": 2, "the rest": 2}, "shares_within_0.3_eV_of_the_conduction_band_bottom_percent": {"Ce 4f": 89, "S 3p": 4, "V 3d": 4, "Ba 5d": 1, "Ce 5d": 1, "the rest": 1}, "shares_of_the_highest_filled_state_percent": {"V 3d": 75, "S 3p": 19, "Ce 4f": 2, "Ba 5d": 1, "Ce 5d": 1, "the rest": 3}, "shares_of_the_lowest_empty_state_percent": {"Ce 4f": 87, "S 3p": 11, "Ba 5d": 1, "the rest": 1}, "other_spins_edge_below_the_valence_band_top_eV": 1.19, "other_spins_edge_above_the_conduction_band_bottom_eV": 0.48, "top_and_bottom_have_opposite_spins": false}, "ground_state": {"method": "r²SCAN+rVV10", "program": "our DFT code", "energy_above_hull_meV_per_atom": 0, "magnetic_order": "ferromagnetic", "kind_of_order_is_decided_in_this_method": false}, "notes_on_the_results": {"notes": ["Part of Ce 5d lies far down, among the s bands, which pull its lower mark down to −12.5 eV, and can pull its centre too, which comes out at −4.43 eV, so neither is given as a value.", "The highest energy at which Ba 5p holds most of the states is −12.53 eV, with no empty range between that and the next filled states.", "The remaining notes are on the crystal's structure and ground state.", "The magnetic order is undecided, since the lowest states are too close to rank with confidence.", "The V ions lie on a symmetry axis and, by a rough count from the net moment, may have their d level partly filled, and no run started from a Jahn–Teller distortion that alternates from ion to ion. So r²SCAN+rVV10 could have missed a gap that needs such a distortion, or an order of the orbitals or charges."]}, "run_times": {"this_property": ["Our DFT code, r²SCAN+rVV10 single point with density of states, 2 runs (22 atoms, 5×5×5 k-mesh, 7×7×7 k-mesh for the density of states, spin-polarised): 3.0 to 3.1 min each on 16 vCPUs (Intel Xeon).", "Of these, the runs added for the analysis of the shells (methods run: r²SCAN+rVV10) used 48 vCPU-minutes.", "Of these, the runs added for the analysis of the band edges (methods run: r²SCAN+rVV10) used 50 vCPU-minutes.", "A calculation may also rest on runs that weren't added for it."]}}